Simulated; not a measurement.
{"formula": "GeS2", "space_group": "Fdd2", "property": "point defect", "of": {"defect": "S vacancy", "site": ["S", "16b", 0.0595, 0.3716, 0.8175]}, "method": {"name": "DD-RSH-CAM supercell at one k-point, with the atoms held where r²SCAN+rVV10 left them after a search in PBEsol, and corrected for its size", "program": "VASP 6.6.1, with our DFT code for the band gap and the permittivities, and pydefect 0.10.1 for the correction", "known_error": "Seven anion vacancies' levels were 0.2 eV from measured ones on average."}, "notes": ["Charges from +2 to −2 were calculated, in a supercell of 54 atoms whose images lie 11.8 Å apart. There, at one mean-value k-point, away from Γ, VASP relaxed 17 defect structures with PBEsol, and then, with r²SCAN+rVV10, the best at each charge that the defect held. A relaxation stops, often at its first step in the second functional, once it is predicted to gain under 4 meV more in the first or 8 meV in the second, and that gain is counted. One that runs out of steps may have up to 50 meV left. The size correction (after Kumagai and Oba) uses a static permittivity of 5.3 to 8.5 by axis. Of three sites it is on the one that is lowest at a charge of +2, by 0.47 and 0.47 eV in PBEsol. Its other charges were started only there, and on another site its levels may differ.", "Only the nearest neighbours are listed, so longer bonds may be left out.", "The remaining notes are on the crystal's structure and ground state.", "The gap in r²SCAN+rVV10 is typically 20 to 30% too narrow, by our tests."], "caution": "Some of these results are doubtful; see the notes after them.", "structure": {"cell": {"a": 11.762, "b": 22.524, "c": 6.885}, "sites": [["Ge", "8a", 0, 0, 0], ["Ge", "16b", 0.1243, 0.1124, 0.2664], ["S", "16b", 0.0497, 0.4258, 0.3032], ["S", "16b", 0.0595, 0.3716, 0.8175], ["S", "16b", 0.0908, 0.2712, 0.4115]], "relaxed_in": "r²SCAN+rVV10", "starting_structure": "a calculated one from the Materials Project"}, "values": {"host_band_gap_eV": 4.38, "stable_charges": [2, 0, -1, -2], "transition_levels": [{"charges": "+2/0", "above_valence_band_eV": 1.54, "below_conduction_band_eV": 2.84}, {"charges": "0/-1", "above_valence_band_eV": 3.04, "below_conduction_band_eV": 1.34}, {"charges": "-1/-2", "above_valence_band_eV": 3.32, "below_conduction_band_eV": 1.06}]}, "ground_state": {"method": "r²SCAN+rVV10", "program": "our DFT code", "energy_above_hull_meV_per_atom": 6, "magnetic_order": "none"}, "notes_on_the_results": {"notes": ["VASP then ran DD-RSH-CAM on five of the defect's structures and on the perfect cell, with the atoms held. Those are the states that were stable in r²SCAN or might become so, and the hybrid hasn't tested any other charge. The valence-band top is the perfect cell's highest level, moved by r²SCAN's step from its k-point to the true top, and the gap of 4.4 eV is DD-RSH-CAM's by our DFT code. DD-RSH-CAM's share of exact exchange falls from 100% at short range to 21% at long range, which is the inverse of the crystal's electronic permittivity, and is half way between at 0.4 Å.", "As the Fermi level rises through the gap, the defect's charge goes from +2 to 0, then −1, then −2. (+2/0) lies 1.54 eV above the valence-band top and 2.84 eV below the conduction-band bottom. It takes more than one electron at once (negative U), and there the charge +1 lies 0.49 eV higher. (0/−1) lies 3.04 eV above the valence-band top and 1.34 eV below the conduction-band bottom. (−1/−2) lies 3.32 eV above the valence-band top and 1.06 eV below the conduction-band bottom.", "Counting from the valence-band top, the study from r²SCAN+rVV10's energies, in HSE06's gap of 3.5 eV, has (+2/0) at 0.89 eV; (0/−1) at 2.43 eV; (−1/−2) at 2.79 eV. That puts (+2/0) 2.63 eV, (0/−1) 1.10 eV and (−1/−2) 0.74 eV below HSE06's conduction-band bottom.", "At a charge of +2, one Ge atom nearby moves 1.1 Å away from the site, and then has 4 S at 2.20 to 2.46 Å, while one other Ge atom moves 0.8 Å away from the site. At a charge of 0, its 2 nearest Ge (at first 2.22 Å away) move about 0.25 Å inwards. At a charge of −1, with one unpaired electron and 65% of the atoms' spin on two Ge and one S, its 2 nearest Ge (at first 2.22 Å away) move by 0.2 to 0.6 Å inwards. At a charge of −2, its 2 nearest Ge (at first 2.22 Å away) move by 0.1 to 0.9 Å inwards.", "At a charge of +1, DD-RSH-CAM leaves a force of 0.8 eV/Å, net of any in the perfect cell, on an atom of a localised state that misses being stable by 0.49 eV, so that state might gain up to some tenths of an eV by relaxing.", "At a charge of 0 at least one starting structure didn't settle, or rearranged the whole cell, and is left out.", "The remaining notes are on the crystal's structure and ground state.", "The crystal's relaxation began in space group Pc with 36 atoms in the primitive cell, and ended within 0.03 Å of the higher symmetry of space group Fdd2.", "The crystal lies 6 meV per atom above another structure of this formula, a measured one (COD 1528803) in space group I-42d."]}, "run_times": {"this_property": ["Our DFT code, r²SCAN DFPT permittivity and Born charges with their ground state (18 atoms, 32 k-points, further k-points of its own for the field's response): 21 s on 16 vCPUs (AMD EPYC).", "Our DFT code, RPA@r²SCAN dielectric matrix at one q-point with its ground state (18 atoms, 3 k-points, 1,902 empty bands, 150 eV screening cutoff): 2.6 min on 16 vCPUs (AMD EPYC).", "Our DFT code, DD-RSH-CAM single point (18 atoms, 20 k-points): 12 min on 16 vCPUs (AMD EPYC).", "Our DFT code, DD-RSH-CAM's screened stand-in single point with band energies (18 atoms, 20 k-points, bands at 6 k-points): 39 min on 16 vCPUs (AMD EPYC).", "Our DFT code, r²SCAN single point, 2 runs (18 atoms): 14 s (20 k-points) and 30 s (96 k-points) on 4 vCPUs (AMD EPYC).", "Our DFT code, r²SCAN single point with band energies, 2 runs (18 atoms, 20 k-points): 13 s (bands at 37 k-points) and 17 s (bands at 55 k-points) on 16 vCPUs (AMD EPYC).", "Our DFT code, r²SCAN single point with band energies (18 atoms, 20 k-points, bands at 20 k-points): 24 s on 4 vCPUs (AMD EPYC).", "Our DFT code, HSE06 single point with band energies (18 atoms, 20 k-points, bands at 6 k-points): 32 min on 16 vCPUs (AMD EPYC).", "Our DFT code, r²SCAN single point with band energies (18 atoms, 63 k-points, bands at 4 k-points): 20 s on 4 vCPUs (AMD EPYC).", "Our DFT code, r²SCAN DFPT Γ-point phonons, permittivity and Born charges with their ground state (18 atoms, 32 k-points, further k-points of its own for the field's response): 71 s on 16 vCPUs (AMD EPYC).", "pydefect, finite-size charge corrections, 20 runs: 2 to 4 s each on 4 vCPUs, summing to 45 s.", "Its runs, timed or not, include those on the perfect crystal, and the semilocal search for the defect's structures."]}}